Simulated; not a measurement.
{"formula": "Ca2LaGaN", "space_group": "P4/mmm", "property": "magnetic moments under pressure", "method": {"name": "r²SCAN, from cells of slightly less and more volume with the shape and atoms relaxed, at 0 K", "program": "dft", "known_error": "In our tests of r²SCAN on three strongly magnetic metals, the net moment's fall with pressure was within 12% of the measured one in two of them, but three times too small in YFe₂, and in 29 crystals whose d ln m/d ln V was 1 or more, another meta-GGA found no magnetic order in half, and typically differed by a factor of two in the rest."}, "caution": "The crystal's structure or ground state is in some doubt; see the notes after the results.", "values": {"log_moment_slope_with_log_volume": 2.83, "hydrostatic_bulk_modulus_GPa": 59.1}, "structure": {"cell": {"a": 4.859, "c": 5.048}, "sites": [["Ca", "2e", 0, 0.5, 0.5], ["La", "1a", 0, 0, 0], ["Ga", "1c", 0.5, 0.5, 0], ["N", "1b", 0, 0, 0.5]], "relaxed_in": "r²SCAN", "starting_structure": "a calculated one from the Alexandria database"}, "ground_state": {"method": "r²SCAN", "program": "dft", "energy_above_hull_meV_per_atom": 14, "magnetic_order": "antiferromagnetic"}, "notes_on_the_results": {"notes": ["With 2% less and more volume (steps of 0.02 in ln V), and the shape and atoms relaxed, in the same magnetic order, the pressure changes by +1.23 and −1.14 GPa, which is a bulk modulus of 59.1 GPa. Each 1% of volume changes a by 0.38% and c by 0.24%.", "The integral of the spin density's size, which is 0.11 μB per atom, changes by −6.21% when squeezed and by +5.11% when stretched, so d ln m/d ln V is 2.83.", "The remaining notes are on the crystal's structure and ground state.", "Only some starts reach its moments, and DFT often gives such a metal moments that the real one lacks, so this one's may not be real.", "In its magnetic order, a distortion strains the crystal by up to 0.2%, which is averaged out in the structure that is given."]}, "run_times": {"this_property": ["r²SCAN relaxation in a fixed cell, 8 runs (20 atoms, 192 k-points, spin-polarised): from 24 s (1 step) to 75 s (4 steps) on 16 vCPUs (AMD EPYC), summing to 7.0 min."]}}